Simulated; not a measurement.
{"formula": "NaErS2", "space_group": "R-3m", "property": "point defect", "of": {"defect": "P on S's site"}, "method": {"name": "r²SCAN supercell at one k-point, searched from several starting structures in PBEsol, corrected for its size, and set against HSE06's band edges", "program": "VASP 6.6.1, with our DFT code for the band edges and the permittivity, and pydefect 0.10.1 for the correction", "known_error": "Twenty-four acceptors' levels were 0.26 eV from measured ones on average, and mostly too deep; formation energies were 0.5 eV off for Schottky and Frenkel pairs, nearly all in halides, and a like calculation of neutral oxygen vacancies was 0.8 eV off."}, "notes": ["Charges from +3 to −1 were calculated, in a supercell of 48 atoms whose images lie 10.5 Å apart. There, at one mean-value k-point, away from Γ, VASP relaxed 18 defect structures with PBEsol, and then, with r²SCAN, the best at each charge that the defect held. A relaxation stops, often at its first step in the second functional, once it is predicted to gain under 4 meV more in the first or 8 meV in the second, and that gain is counted. One that runs out of steps may have up to 50 meV left. The size correction (after Kumagai and Oba) uses a static permittivity of 8.4 to 14.3 by axis.", "Aligned by the mean electrostatic potential, HSE06's valence-band top lies 0.37 eV below r²SCAN's, and its conduction-band bottom 0.16 eV above r²SCAN's, whose gap is 2.72 eV with the supercell's settings. The 4f electrons of Er are held in the core, so any band edge, level or trapping that they would bring is left out. Unless it is said below, a deep level stays put while those edges move, so its depth changes by that edge's shift.", "The remaining notes are on the crystal's structure and ground state.", "Er is calculated as trivalent, with its 4f electrons held in the core, so their moment and levels are left out. Its PAW file is pslibrary's, regenerated with an added f projector that was set by agreement with VASP.", "The gap in r²SCAN is usually too narrow, but the 4f levels that are left out, above all Pr's and Tb's, can really lie inside a wide gap, and make the real one narrower still."], "caution": "Some of these results are doubtful; see the notes after them.", "structure": {"cell": {"a": 3.931, "c": 19.821}, "sites": [["Na", "3a", 0, 0, 0], ["Er", "3b", 0, 0, 0.5], ["S", "6c", 0, 0, 0.2421]], "relaxed_in": "r²SCAN", "starting_structure": "a measured one from the Crystallography Open Database"}, "values": {"host_band_gap_eV": 3.25, "stable_charges": [2, 1, 0, -1], "transition_levels": [{"charges": "+2/+1", "above_valence_band_eV": 0.47, "below_conduction_band_eV": 2.79}, {"charges": "+1/0", "above_valence_band_eV": 0.64, "below_conduction_band_eV": 2.62}, {"charges": "0/-1", "above_valence_band_eV": 1.25, "below_conduction_band_eV": 2.01}], "formation_energy_with_fermi_level_at_valence_band_top_eV": {"+3": 0.7, "+2": 0.47, "+1": 0.94, "0": 1.58, "-1": 2.82}, "formation_energy_with_fermi_level_in_mid_gap_eV": 1.2, "growth_for_these_energies": {"favours_the_defect": "most", "chemical_potentials_from_elements_at_0_K_eV": {"P": -0.21, "S": -2.12}, "in_equilibrium_with": ["solid Na₂S from the Materials Project", "solid ErP from the Materials Project", "solid Na₃P₇ (structure by analogy)"]}, "unpaired_electrons": {"+2": 1, "+1": null, "0": 1, "-1": 0}, "capture_of_a_carrier": {"charge_before": 0, "captures": "electron", "zero_phonon_line_eV": 2.01, "relaxation_energy_eV": 0.53, "mean_phonon_energy_meV": 25, "huang_rhys_factor": 20.9, "classical_barrier_to_nonradiative_capture_eV": 1.04, "emission_peak_if_radiative_eV": 1.48, "emission_width_at_300_K_eV": 0.4}}, "ground_state": {"method": "r²SCAN", "program": "our DFT code", "energy_above_hull_meV_per_atom": 0, "magnetic_order_without_4f_moments": "none"}, "notes_on_the_results": {"notes": ["At a charge of −1, it has 3 Er at 2.68 Å and 3 Na at 2.84 Å, where S had 3 Er at 2.72 Å and 3 Na at 2.90 Å. At a charge of 0, with one unpaired electron and 56% of the atoms' spin on one P, it has 3 Er at 2.75 Å and 3 Na at 2.91 to 2.94 Å, where S had 3 Er at 2.72 Å and 3 Na at 2.90 Å. At a charge of +1, with two unpaired electrons and 55% of the atoms' spin on one P, it has 3 Er at 2.84 to 2.92 Å and 3 Na at 3.01 Å, where S had 3 Er at 2.72 Å and 3 Na at 2.90 Å. At a charge of +2, with one unpaired electron and 51% of the atoms' spin on one P, it has 1 S at 2.21 Å, 2 Er at 2.66 Å and 1 Na at 3.09 Å, where S had 3 Er at 2.72 Å and 3 Na at 2.90 Å (of which 2 Na are now 3.70 Å away and 1 Er is now 3.07 Å away), and lies 0.8 Å off the site, and one S atom has moved 0.7 Å towards the defect's site.", "At a charge of +3 it or the atoms near it can rearrange, but the best such structure that was found misses being stable by 0.23 eV where it comes nearest: it has 1 S at 2.10 Å and 2 Er at 2.58 Å, where S had 3 Er at 2.72 Å and 3 Na at 2.90 Å (of which 3 Na are now 3.42 to 4.12 Å away and 1 Er is now 3.26 Å away), and lies 1.3 Å off the site.", "At a charge of 0 the defect can capture an electron from the conduction-band bottom, which frees 2.01 eV. The atoms then move, by 2.6 amu^½ Å in mass-weighted distance, and give 0.53 eV to phonons, so the emission peaks at 1.48 eV. Of that relaxation, 0.24 eV is the correction for the cell's size, mostly for the ions' polarisation beyond it. The motion and its forces are only those within the cell. By the forces that set off that motion, the phonons' mean energy is 25 meV, and so the Huang–Rhys factor is 21. That makes the band 0.27 eV wide at half its height in the cold, and 0.40 eV at 300 K. The two states' parabolas cross 1.0 eV up, which is the classical barrier to capture without light. Any error in HSE06's gap passes into these energies. Stiff modes rule the phonons' mean energy, so the Huang–Rhys factor is a lower bound. In our tests in GaN, this method's emission peaks were 0.15 to 0.9 eV too low.", "The spin isn't settled, since with no unpaired electrons the charge of +1 lies only about 0.12 eV higher than with two.", "With the Fermi level less than 0.43 eV below the conduction-band bottom its energy is below zero, so it would form until it had pushed the Fermi level back.", "The charge +1 is stable by only 0.08 eV, which is within this method's error, so it may not be stable at all. Each charge's spin was chosen at a k-point that splits degenerate levels, and in PBEsol unless another came close there, so a higher one may be the true one. Only the nearest neighbours are listed, so longer bonds may be left out. HSE06 often makes so wide a gap too narrow, by a few tenths of an eV or, in the widest, by over 2 eV, so levels may lie further from one edge or both than is given, and one just inside the true gap may be missed. The edges' error also passes into the formation energies of charged states, and of those with a shallow or localised carrier.", "The remaining notes are on the crystal's structure and ground state.", "Learned potentials relaxed some other structures of this formula and put them higher, and DFT didn't calculate them, so one may still be lower."]}, "run_times": {"this_property": ["Our DFT code, r²SCAN single point (4 atoms, 108 k-points): 6 s on 4 vCPUs (Intel Xeon).", "Our DFT code, HSE06 single point with band energies (4 atoms, 108 k-points, bands at 1 k-point): 15 s on 16 vCPUs (Intel Xeon).", "Our DFT code, r²SCAN single point with band energies (4 atoms, 256 k-points, bands at 4 k-points): 7 s on 4 vCPUs (Intel Xeon).", "Our DFT code, r²SCAN DFPT Γ-point phonons, permittivity and Born charges with their ground state (4 atoms, 108 k-points, 256-point k-mesh for the field's response in a reduced basis, 400-point k-mesh for the sum of the electric susceptibility): 86 s on 4 vCPUs (AMD EPYC).", "pydefect, finite-size charge corrections, 22 runs: 1 to 3 s each on 4 vCPUs (AMD EPYC), summing to 56 s.", "Its runs, timed or not, include those on the perfect crystal, and any on an element, but not those behind its hull of competing phases."]}}